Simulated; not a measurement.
{"material": "amorphous SiO₂/largely crystalline HfO₂ with an oxide layer of 75% Y and 25% P", "family": "dipole layers between amorphous silica and largely crystalline hafnia", "design": {"dopant": "P", "codopant": "Y", "share": 75}, "added_cations_1e14_per_cm2": {"P": 1.81, "Y": 5.44}, "method": "Learned potentials made this structure. NEP89 quenched the two films, and PET-MAD relaxed them, and then, with every mass set to 25 u, melted the middle of the stack at 5000 K, held it at 3200 K for 4.5 ps, cooled it to 1400 K in 9 ps and then to 100 K, and relaxed it. r²SCAN at 500 eV (PAW, Γ point, dipole correction) then relaxed it for up to 12 steps, towards 0.12 eV/Å. Atoms tagged 0 stayed where the potentials put them, and those tagged 2 moved as one body. The undoped stacks' and crystalline oxides' values were calculated beforehand in the DFT code, with the same PAW files. A threshold shift is the vacuum step of a blank, which is the same stack with a layer of HfO₂, less this stack's. In trials with P alone, no chain of bonds joined the silica to the hafnia in 3 of 16 cells. The shift of such a cell is that of two separate faces with the oxide between them, and not of a bonded gate stack.", "check_against_measurements": "This method missed its check: for six elements, differences between mean shifts were 0.32 V off, where 0.25 was allowed and predicting no change gives 0.44. That supports a large change's direction, and not its size. The other quantities are unchecked. No measured shift was compared for P. Measured with Y alone, in other stacks: −0.14 V for 0.1 nm of its oxide, and −0.22 V for 0.7 nm (Zheng et al., IEEE Transactions on Electron Devices, 2022).", "limits": "There is no silicon channel, gate metal or fixed charge, and the layer was put at the interface by hand. The potentials have no explicit long-range electrostatics. PET-MAD's energies favour large dipoles more than r²SCAN's do, so it probably exaggerates differences between layers. The slab's free faces can set its gap. The melt's height is fixed by an assumed volume for each oxide, which the added thickness mostly repeats.", "note": "This is one small glass. Its step scatters from glass to glass by 0.6 to 1.2 V, depending on the layer, so only the mean of many is a prediction. A state's shares are as the DFT code divides it among the atoms, and another division would give other shares.", "zero_of_the_shifts": "The blank only adds HfO₂ to HfO₂, which should shift nothing, yet its vacuum step lies 0.26 ± 0.05 V from that of the stack with no layer, for an unknown cause. So the zero of these shifts is unsure by about that much, and those from the blank were mostly more negative than the measured ones.", "threshold_shift_of_all_cells_V": {"mean": -0.339, "standard_error": 0.076, "cells": 128, "mean_from_the_stack_with_no_layer": -0.074}, "r2SCAN": {"vacuum_step_hafnia_less_silica_eV": -1.657, "slab_gap_eV": 4.308, "highest_filled_state_shares": {"Si": 0.0, "O": 0.95, "Hf": 0.04, "Y": 0.01, "P": 0.0}, "lowest_empty_state_shares": {"Si": 0.0, "O": 0.39, "Hf": 0.6, "Y": 0.0, "P": 0.0}, "threshold_shift_V": 0.177, "largest_force_left_eV_per_angstrom": 0.079, "dopants": {"P": {"effective_coordination_number": 3.98, "oxygen_bond_angstrom": 1.536, "share_of_its_oxygens_on_Si": 0.12, "share_of_its_oxygens_on_Hf": 0.5}, "Y": {"effective_coordination_number": 4.99, "oxygen_bond_angstrom": 2.242, "share_of_its_oxygens_on_Si": 0.21, "share_of_its_oxygens_on_Hf": 0.75}}, "Si_O_Si_bridges": 44, "oxygens_on_one_Si": 8, "O_O_bonds": 0}, "structure_from_the_learned_potentials": {"cell_angstrom": [10.5, 10.5, 30.0], "elements": "Si O Si O O O O O O Si O O Si O O O Si O O O Si O O O Si O O O O O Si O Si Si Si Si Si Si O O O O O Si Si O O O Si O O Si O Si Si O O Si O Si O O O O Si O O O O O Si O O Hf O O O O O O O O Hf Hf O Hf O O Hf O O O O O O O O O Hf Hf Hf Hf Hf Hf Hf O Hf O O O O O Hf Hf Hf Hf O O O Hf O O O Hf O O O Hf O O O O O Hf Hf O O O O Hf O Hf O O Y O O O O O Y O O Y O O P P Y Y O O O O O Y", "tags": "0010100110000100011111110000010100001110001101101101011001100100011011102112212211121121212121122212121112211112112122112222112222121221121212211111111111111111111111", "positions_angstrom": [[4.132, 8.754, 6.189], [2.688, 8.373, 5.488], [8.209, 10.222, 12.777], [7.721, 10.191, 6.551], [7.405, 9.31, 11.74], [3.812, 10.216, 6.797], [1.936, 1.716, 6.308], [4.431, 2.531, 10.545], [1.472, 9.991, 14.245], [5.612, 3.394, 6.901], [0.353, 2.418, 8.398], [10.269, 0.332, 6.904], [8.254, 7.881, 8.725], [9.441, 2.871, 10.596], [8.756, 3.938, 8.16], [3.432, 5.638, 8.608], [9.342, 2.672, 8.991], [2.102, 2.032, 11.066], [5.878, 7.153, 11.863], [5.614, 4.852, 10.786], [2.988, 9.211, 11.295], [3.578, 5.707, 12.21], [8.081, 3.809, 12.75], [1.656, 6.088, 10.404], [0.407, 1.832, 6.859], [3.043, 1.366, 8.577], [9.001, 9.326, 8.708], [4.945, 4.82, 6.478], [0.233, 7.231, 5.809], [8.358, 7.096, 12.826], [9.237, 6.753, 6.248], [3.158, 8.095, 10.113], [8.638, 3.799, 6.533], [2.546, 6.866, 9.233], [3.883, 5.871, 7.053], [1.753, 7.31, 6.335], [0.723, 10.463, 12.877], [7.204, 4.297, 14.048], [6.953, 2.63, 10.633], [9.83, 2.774, 6.032], [2.514, 5.866, 6.157], [5.71, 3.415, 8.506], [0.637, 1.592, 13.004], [1.856, 2.642, 12.563], [7.04, 8.724, 6.331], [1.181, 6.696, 13.033], [2.96, 2.598, 13.748], [8.46, 1.379, 8.513], [5.669, 3.405, 10.094], [8.214, 1.26, 12.392], [4.424, 7.41, 7.077], [7.409, 7.673, 11.676], [5.634, 8.903, 5.527], [5.195, 5.708, 12.098], [8.198, 2.663, 11.626], [9.16, 6.843, 7.87], [8.917, 5.226, 5.82], [3.312, 1.451, 10.179], [3.789, 0.006, 10.738], [3.354, 1.25, 7.009], [6.888, 8.104, 7.853], [9.75, 9.779, 12.958], [7.098, 3.296, 6.236], [4.581, 2.198, 6.497], [8.854, 0.055, 7.663], [6.568, 3.146, 15.013], [5.861, 5.053, 13.458], [1.863, 7.658, 7.954], [7.961, 7.308, 10.188], [3.435, 8.62, 12.722], [1.95, 5.679, 11.966], [8.114, 7.74, 5.585], [9.14, 1.476, 24.458], [8.982, 10.297, 20.3], [7.937, 4.697, 20.871], [6.331, 1.474, 24.508], [9.141, 4.978, 24.456], [4.103, 4.784, 16.857], [1.401, 3.225, 22.697], [3.896, 8.474, 24.459], [8.047, 8.494, 20.856], [0.853, 10.331, 17.723], [2.364, 8.004, 14.302], [10.435, 10.223, 24.085], [6.593, 9.716, 16.484], [3.618, 3.228, 20.43], [3.891, 1.481, 24.454], [2.555, 4.831, 20.913], [7.768, 1.475, 22.985], [7.802, 1.465, 20.834], [3.932, 6.724, 22.499], [3.336, 10.481, 18.58], [9.147, 8.476, 24.459], [7.46, 10.029, 14.22], [8.567, 9.785, 18.432], [3.888, 4.978, 24.46], [6.33, 4.974, 24.51], [3.926, 3.232, 22.499], [5.401, 5.574, 18.223], [5.185, 6.725, 24.085], [7.168, 8.184, 18.152], [2.52, 4.976, 22.983], [10.058, 3.381, 20.359], [10.336, 8.568, 17.597], [2.65, 6.385, 16.9], [6.651, 3.225, 22.696], [10.438, 6.725, 24.081], [5.225, 1.908, 20.057], [8.849, 8.869, 15.95], [0.034, 1.211, 20.31], [0.112, 8.997, 19.902], [9.177, 3.224, 22.502], [6.842, 3.163, 19.879], [4.587, 9.795, 17.133], [7.768, 4.975, 22.985], [1.563, 10.408, 19.719], [9.18, 10.224, 22.501], [1.081, 4.976, 24.506], [5.171, 4.425, 20.005], [8.681, 6.553, 20.296], [1.081, 1.474, 24.512], [6.337, 8.476, 24.511], [6.654, 10.224, 22.693], [5.18, 3.225, 24.083], [3.667, 6.537, 18.69], [4.246, 0.946, 16.11], [6.656, 6.726, 22.698], [5.188, 10.223, 24.083], [1.404, 10.226, 22.697], [3.931, 10.222, 22.502], [1.352, 7.422, 18.158], [9.181, 6.726, 22.499], [5.677, 9.306, 18.882], [2.523, 8.476, 22.985], [2.517, 1.476, 22.986], [2.715, 1.383, 20.84], [10.408, 5.397, 20.251], [1.407, 6.727, 22.691], [9.038, 7.172, 18.364], [10.431, 3.224, 24.085], [0.695, 7.607, 15.677], [7.773, 8.475, 22.986], [1.088, 8.474, 24.508], [2.64, 8.861, 20.767], [9.717, 6.657, 14.332], [1.45, 9.789, 11.586], [8.797, 3.103, 18.94], [6.574, 3.774, 17.943], [8.418, 0.935, 16.065], [3.154, 8.848, 16.157], [1.944, 6.812, 20.129], [3.224, 6.443, 15.016], [1.373, 4.195, 12.336], [4.624, 10.332, 20.431], [1.277, 3.252, 18.962], [1.264, 4.907, 17.034], [7.882, 10.072, 15.719], [1.21, 3.419, 17.407], [2.0, 0.603, 16.06], [8.258, 3.102, 16.662], [10.48, 2.801, 16.753], [6.817, 6.611, 19.413], [8.345, 4.976, 15.03], [2.426, 2.665, 16.827], [5.966, 7.113, 17.016], [4.307, 3.122, 15.432]]}, "structure_after_r2SCAN": {"cell_angstrom": [10.5, 10.5, 30.0], "elements": "Si O Si O O O O O O Si O O Si O O O Si O O O Si O O O Si O O O O O Si O Si Si Si Si Si Si O O O O O Si Si O O O Si O O Si O Si Si O O Si O Si O O O O Si O O O O O Si O O Hf O O O O O O O O Hf Hf O Hf O O Hf O O O O O O O O O Hf Hf Hf Hf Hf Hf Hf O Hf O O O O O Hf Hf Hf Hf O O O Hf O O O Hf O O O Hf O O O O O Hf Hf O O O O Hf O Hf O O Y O O O O O Y O O Y O O P P Y Y O O O O O Y", "tags": "0010100110000100011111110000010100001110001101101101011001100100011011102112212211121121212121122212121112211112112122112222112222121221121212211111111111111111111111", "positions_angstrom": [[4.132, 8.754, 6.189], [2.688, 8.373, 5.488], [8.142, 10.233, 12.555], [7.721, 10.191, 6.551], [7.29, 9.373, 11.507], [3.812, 10.216, 6.797], [1.936, 1.716, 6.308], [4.433, 2.543, 10.567], [1.311, 9.833, 14.108], [5.612, 3.394, 6.901], [0.353, 2.418, 8.398], [10.269, 0.332, 6.904], [8.254, 7.881, 8.725], [9.469, 2.857, 10.589], [8.756, 3.938, 8.16], [3.432, 5.638, 8.608], [9.342, 2.672, 8.991], [2.087, 1.984, 10.999], [5.763, 7.203, 11.762], [5.6, 4.881, 10.726], [3.026, 9.216, 11.234], [3.526, 5.692, 12.093], [8.125, 3.911, 12.636], [1.602, 6.058, 10.324], [0.407, 1.832, 6.859], [3.043, 1.366, 8.577], [9.001, 9.326, 8.708], [4.945, 4.82, 6.478], [0.233, 7.231, 5.809], [8.198, 7.2, 12.767], [9.237, 6.753, 6.248], [3.195, 8.071, 10.092], [8.638, 3.799, 6.533], [2.546, 6.866, 9.233], [3.883, 5.871, 7.053], [1.753, 7.31, 6.335], [0.666, 10.398, 12.725], [7.175, 4.304, 13.915], [6.964, 2.666, 10.592], [9.83, 2.774, 6.032], [2.514, 5.866, 6.157], [5.71, 3.415, 8.506], [0.599, 1.523, 12.912], [1.83, 2.558, 12.498], [7.04, 8.724, 6.331], [1.09, 6.641, 12.866], [2.951, 2.428, 13.657], [8.46, 1.379, 8.513], [5.66, 3.42, 10.083], [8.146, 1.313, 12.382], [4.424, 7.41, 7.077], [7.286, 7.73, 11.575], [5.634, 8.903, 5.527], [5.142, 5.735, 12.018], [8.202, 2.697, 11.583], [9.16, 6.843, 7.87], [8.917, 5.226, 5.82], [3.342, 1.445, 10.162], [3.848, 0.004, 10.7], [3.354, 1.25, 7.009], [6.888, 8.104, 7.853], [9.68, 9.77, 12.621], [7.098, 3.296, 6.236], [4.581, 2.198, 6.497], [8.854, 0.055, 7.663], [6.625, 3.019, 14.74], [5.842, 5.08, 13.362], [1.863, 7.658, 7.954], [7.92, 7.265, 10.155], [3.463, 8.638, 12.662], [1.9, 5.607, 11.867], [8.114, 7.74, 5.585], [9.12, 1.164, 24.112], [8.989, 10.006, 19.978], [7.913, 4.393, 20.529], [6.311, 1.162, 24.162], [9.121, 4.667, 24.11], [4.168, 4.588, 16.47], [1.381, 2.913, 22.35], [3.876, 8.163, 24.113], [8.012, 8.176, 20.468], [0.867, 10.075, 17.484], [2.316, 7.884, 14.106], [10.415, 9.911, 23.739], [6.696, 9.441, 16.246], [3.582, 2.942, 20.059], [3.871, 1.169, 24.108], [2.536, 4.521, 20.596], [7.748, 1.164, 22.639], [7.808, 1.188, 20.486], [3.912, 6.412, 22.153], [3.367, 10.097, 18.293], [9.127, 8.165, 24.112], [7.417, 9.904, 13.984], [8.628, 9.507, 18.098], [3.868, 4.667, 24.114], [6.31, 4.662, 24.163], [3.906, 2.92, 22.153], [5.352, 5.339, 17.921], [5.165, 6.413, 23.739], [7.186, 7.975, 17.945], [2.5, 4.665, 22.637], [10.038, 3.026, 20.051], [10.377, 8.311, 17.28], [2.634, 6.129, 16.614], [6.631, 2.914, 22.349], [10.418, 6.414, 23.734], [5.213, 1.661, 19.722], [8.945, 8.694, 15.562], [0.036, 0.913, 20.02], [0.104, 8.709, 19.657], [9.157, 2.912, 22.155], [6.821, 2.897, 19.512], [4.671, 9.393, 16.875], [7.748, 4.664, 22.638], [1.582, 10.073, 19.439], [9.16, 9.912, 22.155], [1.061, 4.664, 24.16], [5.142, 4.152, 19.642], [8.709, 6.229, 19.946], [1.061, 1.162, 24.166], [6.317, 8.165, 24.164], [6.634, 9.913, 22.347], [5.16, 2.914, 23.737], [3.598, 6.13, 18.45], [4.373, 0.617, 15.899], [6.636, 6.415, 22.352], [5.168, 9.912, 23.737], [1.384, 9.914, 22.35], [3.911, 9.91, 22.156], [1.41, 7.215, 17.9], [9.161, 6.415, 22.152], [5.831, 9.192, 18.685], [2.503, 8.165, 22.639], [2.497, 1.164, 22.64], [2.715, 1.088, 20.504], [10.396, 5.068, 19.929], [1.387, 6.415, 22.345], [9.078, 6.923, 18.039], [10.411, 2.912, 23.739], [0.689, 7.369, 15.5], [7.752, 8.164, 22.64], [1.068, 8.162, 24.162], [2.64, 8.528, 20.47], [9.613, 6.626, 14.154], [1.478, 9.766, 11.464], [8.805, 2.808, 18.594], [6.57, 3.518, 17.592], [8.451, 0.733, 15.819], [3.091, 8.695, 15.891], [1.908, 6.499, 19.842], [3.196, 6.31, 14.757], [1.375, 4.121, 12.29], [4.632, 10.112, 20.13], [1.288, 2.953, 18.723], [1.315, 4.612, 16.807], [7.929, 9.871, 15.446], [1.286, 3.125, 17.168], [2.114, 0.347, 15.892], [8.337, 2.884, 16.367], [10.602, 2.491, 16.459], [6.882, 6.246, 18.985], [8.267, 4.974, 14.948], [2.567, 2.403, 16.71], [5.608, 7.208, 16.904], [4.425, 2.788, 15.254]]}, "run_times": ["melt and quench of 2 cells with the learned potential PET-MAD, 64 runs (166 atoms): 2,109 to 5,119 s each on 4 vCPUs (AMD EPYC, Intel Xeon).", "r²SCAN relaxation, 128 runs (166 atoms): 110 to 1,414 s each on 16 vCPUs (AMD EPYC, Intel Xeon).", "HSE06 single point, 4 runs (166 atoms): 738 to 1,141 s each on 16 vCPUs (Intel Xeon)."]}